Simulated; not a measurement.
{"formula": "Mg2Ag3Ga8", "space_group": "C2/m", "property": "electric field gradients and quadrupole couplings", "method": {"name": "r²SCAN", "program": "dft", "known_error": "In our tests on 74 crystals, 83 quadrupole couplings of various elements lay typically 10% from the measured ones, and within 25% four times in five, though small ones can be far off."}, "notes": ["The gradients are for atoms at rest. Vzz is the tensor's principal value of largest size. A coupling is the size of eQVzz/h, for the isotope's tabulated quadrupole moment Q (Stone, IAEA, INDC(NDS)-0833, 2021). A site's number counts its element's sites in the structure's order."], "caution": "Some of these results are doubtful; see the notes after them.", "structure": {"cell": {"a": 12.033, "b": 7.591, "c": 5.459, "beta": 97.4}, "sites": [["Mg", "4i", 0.3763, 0, 0.8208], ["Ag", "2a", 0, 0, 0], ["Ag", "4h", 0, 0.1904, 0.5], ["Ga", "4i", 0.188, 0, 0.4021], ["Ga", "4i", 0.4037, 0, 0.3265], ["Ga", "8j", 0.1698, 0.1858, 0.8589]], "relaxed_in": "r²SCAN", "starting_structure": "a calculated one from the Alexandria database"}, "values": {"sites": {"Mg": {"Vzz_1e21_V_per_m2": 1.63, "asymmetry": 0.45, "isotope": "25Mg", "quadrupole_coupling_size_MHz": 7.84, "highest_NQR_line_MHz": 2.27}, "Ag1": {"Vzz_1e21_V_per_m2": -5.43, "asymmetry": 0.21}, "Ag2": {"Vzz_1e21_V_per_m2": 4.27, "asymmetry": 0.91}, "Ga1": {"Vzz_1e21_V_per_m2": -6.78, "asymmetry": 0.43, "Vzz_axis": "at 15° to its shortest bond (to Ga)", "isotope": "69Ga", "quadrupole_coupling_size_MHz": 28.0, "highest_NQR_line_MHz": 14.4}, "Ga2": {"Vzz_1e21_V_per_m2": -3.6, "asymmetry": 0.13, "Vzz_axis": "towards a neighbouring Mg", "isotope": "69Ga", "quadrupole_coupling_size_MHz": 14.9, "highest_NQR_line_MHz": 7.47}, "Ga3": {"Vzz_1e21_V_per_m2": -5.9, "asymmetry": 0.5, "Vzz_axis": "at 16° to its shortest bond (to Ga)", "isotope": "69Ga", "quadrupole_coupling_size_MHz": 24.4, "highest_NQR_line_MHz": 12.7}}}, "ground_state": {"method": "r²SCAN", "program": "dft", "energy_above_hull_meV_per_atom": 125, "magnetic_order": "none"}, "notes_on_the_results": {"notes": ["By Löwdin's projections, Ga1's p orbital along the axis of Vzz holds 0.82 electrons, and the two across it 0.59 each on average; Ga2's p orbital along the axis of Vzz holds 1.04 electrons, and the two across it 0.81 each on average; Ga3's p orbital along the axis of Vzz holds 0.86 electrons, and the two across it 0.73 each on average. These counts move charge from anions to cations, so they compare only between sites with like neighbours, and to about 0.03 electron. In our tests such counts followed large changes of a gradient, but not always those of about 10%.", "At Mg, Ag1 and Ag2, a coarser mesh of k-points may change the gradient by up to a quarter, or by 0.04 × 10²¹ V/m² where it is small.", "Where the asymmetry is near 1, Vzz's sign and axis say little."]}, "run_times": {"this_property": ["r²SCAN single point with electric field gradients, 2 runs (13 atoms): 10 s (384 k-points) and 22 s (840 k-points) on 16 vCPUs (AMD EPYC).", "r²SCAN single point (13 atoms, 384 k-points): 25 s on 16 vCPUs (Intel Xeon).", "Together these used 15 vCPU-minutes."]}}